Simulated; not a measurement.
{"formula": "Pb(BF4)2", "space_group": "C2/m", "property": "effective masses", "method": {"name": "r²SCAN without spin–orbit coupling or phonons, as the bare bands' conductivity masses, averaged over each edge's carriers at 300 K", "program": "The DFT code and BoltzTraP2 26.3.1"}, "notes": ["A carrier's mass is the harmonic mean over directions.", "The distance to the next band is the least at one k-point, among the states within 0.1 eV of the edge.", "Spin–orbit coupling on its heavy atoms can change the masses markedly.", "Coordinates of k are in the reciprocal axes of the conventional cell.", "The remaining notes are on the crystal's structure and ground state.", "Without spin–orbit coupling, the gap in r²SCAN of a halide of Tl or Pb is typically about 10% too narrow.", "With spin–orbit coupling a gap in r²SCAN is usually too narrow, so it needn't be nearer the real one than the gap without."], "caution": "Some of these results are doubtful; see the notes after them.", "structure": {"cell": {"a": 12.091, "b": 4.92, "c": 4.676, "beta": 111.8}, "sites": [["Pb", "2a", 0, 0, 0], ["B", "4i", 0.347, 0, 0.3981], ["F", "4i", 0.2238, 0, 0.318], ["F", "4i", 0.4036, 0, 0.7235], ["F", "8j", 0.1177, 0.2665, 0.7154]], "relaxed_in": "r²SCAN", "starting_structure": "a calculated one, made by putting other elements into a structure from the Materials Project or the Crystallography Open Database and relaxing it with the learned potential PET-OMat"}, "values": {"electron_mass_mₑ": 1.1, "electron_masses_by_direction_mₑ": {"at 21° from [10−1]": 0.96, "along b": 1.1, "at 29° from [101]": 1.5}, "electron_density_of_states_mass_mₑ": 1.1, "effective_density_of_conduction_states_at_300_K_per_cm3": 2.9e+19, "conduction_bottom_at": "zone-boundary point k = (0, 0, 0.5)", "distance_to_the_next_conduction_band_eV": 1.47, "hole_mass_mₑ": 4.5, "hole_masses_by_direction_mₑ": {"along b": 1.9, "at 13° from the normal to the ab plane": 12, "at 13° from a": 16}, "hole_density_of_states_mass_mₑ": 9.4, "effective_density_of_valence_states_at_300_K_per_cm3": 7.3e+20, "valence_top_at": "zone-boundary point k = (0.5, 0.5, 0)", "distance_to_the_next_valence_band_eV": 0.19}, "ground_state": {"method": "r²SCAN", "program": "dft", "energy_above_hull_meV_per_atom": 0, "magnetic_order": "none"}, "notes_on_the_results": {"on_the_method": {"known_error": "We have no test on bands as narrow as its holes', whose masses depend strongly on the functional, and whose real carriers often hop as small polarons."}}, "run_times": {"this_property": ["r²SCAN single point with band energies (11 atoms, 75 k-points, bands at 116 k-points): 12 s on 4 vCPUs (Intel Xeon).", "r²SCAN single point with band energies, 4 runs (11 atoms, 75 k-points): from 4 s (bands at 285 k-points) to 13 s (bands at 320 k-points) on 16 vCPUs, summing to 34 s.", "BoltzTraP2, band interpolation and Boltzmann transport (11 atoms, 7 bands, 623 irreducible k-points): 11 s on 4 vCPUs (Intel Xeon).", "Together these used 11 vCPU-minutes."]}}